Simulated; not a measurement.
{"formula": "MgRh4Zn2In", "space_group": "P4/mmm", "property": "Bader charges", "method": {"name": "r²SCAN, with Bader's analysis of the density", "program": "our DFT code", "known_error": "In our tests on over 100 crystals, our DFT code's and VASP's mean charges of an element differed by 0.01 e in the median, and by about 0.3 e at most, in perchlorates, where our DFT code's match a calculation with all the electrons."}, "notes": ["Sites are numbered by element in the order of the structure's list, and are given only where an element's atoms differ by 0.05 e or more.", "A Bader charge is not an oxidation state: in a salt it's usually smaller, and in an alloy it also counts how the atoms share the space.", "Our own script averages the atoms' charges, and gives any maximum of the density on a bond between two like atoms of a non-metal or metalloid to those atoms.", "Electrons between the atoms, as in an electride, count as an atom's unless the density has a maximum there."], "structure": {"cell": {"a": 4.337, "c": 6.138}, "sites": [["Mg", "1a", 0, 0, 0], ["Rh", "4i", 0, 0.5, 0.2455], ["Zn", "1b", 0, 0, 0.5], ["Zn", "1c", 0.5, 0.5, 0], ["In", "1d", 0.5, 0.5, 0.5]], "relaxed_in": "r²SCAN", "starting_structure": "a calculated one from the Open Quantum Materials Database"}, "values": {"mean_charges_e": {"Mg": 1.6, "Rh": -0.77, "Zn": 0.39, "In": 0.71}, "charges_of_unlike_sites_e": {"Zn1": 0.43, "Zn2": 0.35}, "mean_basin_volumes_Å3": {"Mg": 5.0, "Rh": 18.4, "Zn": 11.4, "In": 13.8}}, "ground_state": {"method": "r²SCAN", "program": "our DFT code", "energy_above_hull_meV_per_atom": 35, "magnetic_order": "none"}, "run_times": {"this_property": ["Our DFT code, r²SCAN single point with Bader charges (8 atoms, 768 k-points): 24 s on 4 vCPUs (AMD EPYC)."]}}